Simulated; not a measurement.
{"material": "amorphous Y₀.₇Zr₀.₃O₁.₆₅ on GaN", "family": "amorphous insulators on GaN and silicon carbide", "design": {"channel": "GaN", "host": "Y", "guest": "Zr", "share": 0.3, "nitrogen": 0}, "what": "one periodic stack of amorphous Y₀.₇Zr₀.₃O₁.₆₅ and GaN(0001), with two interfaces", "formula": "Ga120Y28Zr12H18N120O75", "method": "Quenched from the melt with the learned potential PET-MAD, and partly relaxed in r²SCAN with the channel's inner planes held. The barriers use this stack's line-up, HSE06 edges for the channel, and dielectric-dependent PBE0 edges for the vibrating glass. The channel is two mirrored halves, whose backs are capped with hydrogen and face each other across a gap.", "check_against_measurements": {"summary": "Barriers for holes were compared with 18 photoemission values from three groups, mostly of simple oxides on GaN. A change of insulator within one group's values was 0.63 eV off, against 1.03 eV for predicting no change, but among the metal oxides alone it was hardly better than predicting no change. Barriers for electrons failed the same check (1.6 eV off, no better than no change), and oxynitrides, the interface's own dipole and the other properties are unchecked.", "properties": {"barrier for holes": {"bar": "missed, with an error in a change of 0.63 eV, where 0.5 was allowed and predicting no change gives 1.03", "least_change_taken_as_resolved": "0.65 eV"}}, "failed": {"barrier for electrons": "an error in a change of 1.63 eV, against a bar of 0.50 and 1.60 for predicting no change"}}, "known_limit": "Against 12 measured cases on GaN and SiC, ten of this method's conduction edges were within about 0.8 eV, as often high as low. MgO's was about 3 eV too low, and that of an oxide of Al and Ti 1.5 eV too high. So a change in the barrier for electrons between insulators was no better than predicting none.", "caveats": ["By our own rule, a cell is partly crystallised if its cations' strongest Bragg peak is over half a perfect crystal's. Glassy ones have 0.15 to 0.4 of it, and some lie between.", "The hybrid's gaps of these glasses can miss those of real films by about 2 eV either way. Silica's is 9.9 eV against a measured 8.9 (Afanas'ev and Stesmans, 2000), and MgO's barriers on GaN are 2.3 eV for holes and 0.1 for electrons, against a measured 1.2 and 2.8 (Supardan and colleagues, 2019)."], "quench_ps": 13.8, "partly_crystallised": false, "strongest_bragg_peak_of_the_cations": 0.242, "barriers_ev": {"electrons": 2.381, "holes": 0.496}, "r2scan_gap_at_one_k_point_ev": 1.979, "largest_force_left_ev_angstrom": 0.075, "structure_from_learned_potential": {"lattice_angstrom": [[9.567, 5.524, 0.0], [-9.567, 5.524, 0.0], [0.0, 0.0, 47.209]], "sites_fractional": [["Ga", 0.9939, 0.4977, 0.5955], ["Ga", 0.1645, 0.8258, 0.5915], ["Ga", 1.0, 0.9972, 0.5852], ["Ga", 0.1621, 0.334, 0.595], ["Ga", 0.3261, 0.6591, 0.5963], ["Ga", 0.3314, 0.163, 0.5957], ["Ga", 0.4926, 0.4929, 0.5954], ["Ga", 0.6578, 0.8214, 0.5945], ["Ga", 0.4969, 0.9993, 0.5942], ["Ga", 0.6661, 0.3281, 0.5973], ["Ga", 0.8273, 0.6651, 0.5953], ["Ga", 0.8303, 0.1647, 0.5942], ["N", 0.1625, 0.6587, 0.5801], ["N", 0.3293, 0.9981, 0.5803], ["N", 0.1664, 0.1672, 0.5809], ["N", 0.3296, 0.4967, 0.5807], ["N", 0.4948, 0.8289, 0.5817], ["N", 0.4983, 0.3272, 0.5822], ["N", 0.6601, 0.6591, 0.5806], ["N", 0.8287, 0.993, 0.5813], ["N", 0.6643, 0.1628, 0.5806], ["N", 0.8281, 0.4986, 0.5818], ["N", 0.9968, 0.8285, 0.5797], ["N", 0.9951, 0.3311, 0.581], ["Ga", 0.1665, 0.6643, 0.5392], ["Ga", 0.3336, 0.0006, 0.5392], ["Ga", 0.1698, 0.1698, 0.5386], ["Ga", 0.3336, 0.5005, 0.5397], ["Ga", 0.4984, 0.8323, 0.54], ["Ga", 0.5009, 0.333, 0.5404], ["Ga", 0.6657, 0.6652, 0.5395], ["Ga", 0.8302, 0.9992, 0.5385], ["Ga", 0.666, 0.1669, 0.5396], ["Ga", 0.8324, 0.4992, 0.5402], ["Ga", 0.9991, 0.8301, 0.5379], ["Ga", 0.9997, 0.3338, 0.5397], ["N", 0.0, 0.5, 0.5258], ["N", 0.1667, 0.8333, 0.5258], ["N", 0.0, 0.0, 0.5258], ["N", 0.1667, 0.3333, 0.5258], ["N", 0.3333, 0.6667, 0.5258], ["N", 0.3333, 0.1667, 0.5258], ["N", 0.5, 0.5, 0.5258], ["N", 0.6667, 0.8333, 0.5258], ["N", 0.5, 0.0, 0.5258], ["N", 0.6667, 0.3333, 0.5258], ["N", 0.8333, 0.6667, 0.5258], ["N", 0.8333, 0.1667, 0.5258], ["Ga", 0.0, 0.5, 0.4843], ["Ga", 0.1667, 0.8333, 0.4843], ["Ga", 0.0, 0.0, 0.4843], ["Ga", 0.1667, 0.3333, 0.4843], ["Ga", 0.3333, 0.6667, 0.4843], ["Ga", 0.3333, 0.1667, 0.4843], ["Ga", 0.5, 0.5, 0.4843], ["Ga", 0.6667, 0.8333, 0.4843], ["Ga", 0.5, 0.0, 0.4843], ["Ga", 0.6667, 0.3333, 0.4843], ["Ga", 0.8333, 0.6667, 0.4843], ["Ga", 0.8333, 0.1667, 0.4843], ["N", 0.1667, 0.6667, 0.4707], ["N", 0.3333, 1.0, 0.4707], ["N", 0.1667, 0.1667, 0.4707], ["N", 0.3333, 0.5, 0.4707], ["N", 0.5, 0.8333, 0.4707], ["N", 0.5, 0.3333, 0.4707], ["N", 0.6667, 0.6667, 0.4707], ["N", 0.8333, 1.0, 0.4707], ["N", 0.6667, 0.1667, 0.4707], ["N", 0.8333, 0.5, 0.4707], ["N", 0.0, 0.8333, 0.4707], ["N", 1.0, 0.3333, 0.4707], ["Ga", 0.1667, 0.6667, 0.4293], ["Ga", 0.3333, 1.0, 0.4293], ["Ga", 0.1667, 0.1667, 0.4293], ["Ga", 0.3333, 0.5, 0.4293], ["Ga", 0.5, 0.8333, 0.4293], ["Ga", 0.5, 0.3333, 0.4293], ["Ga", 0.6667, 0.6667, 0.4293], ["Ga", 0.8333, 1.0, 0.4293], ["Ga", 0.6667, 0.1667, 0.4293], ["Ga", 0.8333, 0.5, 0.4293], ["Ga", 0.0, 0.8333, 0.4293], ["Ga", 1.0, 0.3333, 0.4293], ["N", 0.0, 0.5, 0.4157], ["N", 0.1667, 0.8333, 0.4157], ["N", 0.0, 0.0, 0.4157], ["N", 0.1667, 0.3333, 0.4157], ["N", 0.3333, 0.6667, 0.4157], ["N", 0.3333, 0.1667, 0.4157], ["N", 0.5, 0.5, 0.4157], ["N", 0.6667, 0.8333, 0.4157], ["N", 0.5, 0.0, 0.4157], ["N", 0.6667, 0.3333, 0.4157], ["N", 0.8333, 0.6667, 0.4157], ["N", 0.8333, 0.1667, 0.4157], ["Ga", 0.0, 0.5, 0.3743], ["Ga", 0.1667, 0.8333, 0.3743], ["Ga", 0.0, 0.0, 0.3743], ["Ga", 0.1667, 0.3333, 0.3743], ["Ga", 0.3333, 0.6667, 0.3743], ["Ga", 0.3333, 0.1667, 0.3743], ["Ga", 0.5, 0.5, 0.3743], ["Ga", 0.6667, 0.8333, 0.3743], ["Ga", 0.5, 0.0, 0.3743], ["Ga", 0.6667, 0.3333, 0.3743], ["Ga", 0.8333, 0.6667, 0.3743], ["Ga", 0.8333, 0.1667, 0.3743], ["N", 0.1667, 0.6667, 0.3607], ["N", 0.3333, 1.0, 0.3607], ["N", 0.1667, 0.1667, 0.3607], ["N", 0.3333, 0.5, 0.3607], ["N", 0.5, 0.8333, 0.3607], ["N", 0.5, 0.3333, 0.3607], ["N", 0.6667, 0.6667, 0.3607], ["N", 0.8333, 1.0, 0.3607], ["N", 0.6667, 0.1667, 0.3607], ["N", 0.8333, 0.5, 0.3607], ["N", 0.0, 0.8333, 0.3607], ["N", 1.0, 0.3333, 0.3607], ["H", 0.3333, 1.0, 0.3391], ["H", 0.1667, 0.1667, 0.3391], ["H", 0.3333, 0.5, 0.3391], ["H", 0.5, 0.8333, 0.3391], ["H", 0.6667, 0.6667, 0.3391], ["H", 0.6667, 0.1667, 0.3391], ["H", 0.8333, 0.5, 0.3391], ["H", 0.0, 0.8333, 0.3391], ["H", 1.0, 0.3333, 0.3391], ["Ga", 0.0107, 0.5052, 0.0004], ["Ga", 0.1752, 0.8472, 0.0009], ["Ga", 0.005, 0.0056, 0.9976], ["Ga", 0.1679, 0.3365, 0.9968], ["Ga", 0.3385, 0.6752, 0.0076], ["Ga", 0.3359, 0.1712, 0.0015], ["Ga", 0.5077, 0.5027, 0.0065], ["Ga", 0.6749, 0.8378, 0.997], ["Ga", 0.5066, 0.0114, 0.0005], ["Ga", 0.678, 0.3476, 0.0009], ["Ga", 0.8434, 0.6716, 0.9987], ["Ga", 0.8386, 0.1723, 0.9987], ["N", 0.1738, 0.6773, 0.015], ["N", 0.3412, 0.0079, 0.0151], ["N", 0.1687, 0.1734, 0.013], ["N", 0.3378, 0.5045, 0.0122], ["N", 0.5088, 0.8408, 0.0127], ["N", 0.5027, 0.3362, 0.0155], ["N", 0.6739, 0.6713, 0.0126], ["N", 0.8369, 0.0027, 0.0125], ["N", 0.6753, 0.1768, 0.0137], ["N", 0.8471, 0.5102, 0.0143], ["N", 0.005, 0.8417, 0.0137], ["N", 0.0058, 0.3373, 0.0134], ["Ga", 0.1651, 0.6679, 0.0562], ["Ga", 0.3342, 0.0006, 0.0556], ["Ga", 0.1657, 0.1667, 0.0543], ["Ga", 0.3317, 0.4979, 0.056], ["Ga", 0.5039, 0.8369, 0.0554], ["Ga", 0.5003, 0.3317, 0.0564], ["Ga", 0.6702, 0.6696, 0.0551], ["Ga", 0.8349, 0.0011, 0.054], ["Ga", 0.6689, 0.1686, 0.0548], ["Ga", 0.8353, 0.5017, 0.0551], ["Ga", 0.0005, 0.8351, 0.0546], ["Ga", 0.0001, 0.3331, 0.0545], ["N", 0.0, 0.5, 0.0686], ["N", 0.1667, 0.8333, 0.0686], ["N", 0.0, 0.0, 0.0686], ["N", 0.1667, 0.3333, 0.0686], ["N", 0.3333, 0.6667, 0.0686], ["N", 0.3333, 0.1667, 0.0686], ["N", 0.5, 0.5, 0.0686], ["N", 0.6667, 0.8333, 0.0686], ["N", 0.5, 0.0, 0.0686], ["N", 0.6667, 0.3333, 0.0686], ["N", 0.8333, 0.6667, 0.0686], ["N", 0.8333, 0.1667, 0.0686], ["Ga", 0.0, 0.5, 0.11], ["Ga", 0.1667, 0.8333, 0.11], ["Ga", 0.0, 0.0, 0.11], ["Ga", 0.1667, 0.3333, 0.11], ["Ga", 0.3333, 0.6667, 0.11], ["Ga", 0.3333, 0.1667, 0.11], ["Ga", 0.5, 0.5, 0.11], ["Ga", 0.6667, 0.8333, 0.11], ["Ga", 0.5, 0.0, 0.11], ["Ga", 0.6667, 0.3333, 0.11], ["Ga", 0.8333, 0.6667, 0.11], ["Ga", 0.8333, 0.1667, 0.11], ["N", 0.1667, 0.6667, 0.1236], ["N", 0.3333, 1.0, 0.1236], ["N", 0.1667, 0.1667, 0.1236], ["N", 0.3333, 0.5, 0.1236], ["N", 0.5, 0.8333, 0.1236], ["N", 0.5, 0.3333, 0.1236], ["N", 0.6667, 0.6667, 0.1236], ["N", 0.8333, 1.0, 0.1236], ["N", 0.6667, 0.1667, 0.1236], ["N", 0.8333, 0.5, 0.1236], ["N", 0.0, 0.8333, 0.1236], ["N", 1.0, 0.3333, 0.1236], ["Ga", 0.1667, 0.6667, 0.165], ["Ga", 0.3333, 1.0, 0.165], ["Ga", 0.1667, 0.1667, 0.165], ["Ga", 0.3333, 0.5, 0.165], ["Ga", 0.5, 0.8333, 0.165], ["Ga", 0.5, 0.3333, 0.165], ["Ga", 0.6667, 0.6667, 0.165], ["Ga", 0.8333, 1.0, 0.165], ["Ga", 0.6667, 0.1667, 0.165], ["Ga", 0.8333, 0.5, 0.165], ["Ga", 0.0, 0.8333, 0.165], ["Ga", 1.0, 0.3333, 0.165], ["N", 0.0, 0.5, 0.1786], ["N", 0.1667, 0.8333, 0.1786], ["N", 0.0, 0.0, 0.1786], ["N", 0.1667, 0.3333, 0.1786], ["N", 0.3333, 0.6667, 0.1786], ["N", 0.3333, 0.1667, 0.1786], ["N", 0.5, 0.5, 0.1786], ["N", 0.6667, 0.8333, 0.1786], ["N", 0.5, 0.0, 0.1786], ["N", 0.6667, 0.3333, 0.1786], ["N", 0.8333, 0.6667, 0.1786], ["N", 0.8333, 0.1667, 0.1786], ["Ga", 0.0, 0.5, 0.2201], ["Ga", 0.1667, 0.8333, 0.2201], ["Ga", 0.0, 0.0, 0.2201], ["Ga", 0.1667, 0.3333, 0.2201], ["Ga", 0.3333, 0.6667, 0.2201], ["Ga", 0.3333, 0.1667, 0.2201], ["Ga", 0.5, 0.5, 0.2201], ["Ga", 0.6667, 0.8333, 0.2201], ["Ga", 0.5, 0.0, 0.2201], ["Ga", 0.6667, 0.3333, 0.2201], ["Ga", 0.8333, 0.6667, 0.2201], ["Ga", 0.8333, 0.1667, 0.2201], ["N", 0.1667, 0.6667, 0.2336], ["N", 0.3333, 1.0, 0.2336], ["N", 0.1667, 0.1667, 0.2336], ["N", 0.3333, 0.5, 0.2336], ["N", 0.5, 0.8333, 0.2336], ["N", 0.5, 0.3333, 0.2336], ["N", 0.6667, 0.6667, 0.2336], ["N", 0.8333, 1.0, 0.2336], ["N", 0.6667, 0.1667, 0.2336], ["N", 0.8333, 0.5, 0.2336], ["N", 0.0, 0.8333, 0.2336], ["N", 1.0, 0.3333, 0.2336], ["H", 0.3333, 1.0, 0.2552], ["H", 0.1667, 0.1667, 0.2552], ["H", 0.3333, 0.5, 0.2552], ["H", 0.5, 0.8333, 0.2552], ["H", 0.6667, 0.6667, 0.2552], ["H", 0.6667, 0.1667, 0.2552], ["H", 0.8333, 0.5, 0.2552], ["H", 0.0, 0.8333, 0.2552], ["H", 1.0, 0.3333, 0.2552], ["O", 0.7288, 0.4378, 0.7396], ["O", 0.0155, 0.3635, 0.8134], ["Y", 0.3538, 0.2882, 0.8783], ["O", 0.6614, 0.1954, 0.9075], ["O", 0.7824, 0.3436, 0.8405], ["Y", 0.4891, 0.0426, 0.8769], ["O", 0.329, 0.514, 0.8859], ["Y", 0.5869, 0.3049, 0.8176], ["O", 0.0562, 0.8557, 0.9131], ["O", 0.7882, 0.0054, 0.7998], ["O", 0.416, 0.1691, 0.7901], ["O", 0.597, 0.7632, 0.839], ["O", 0.0325, 0.099, 0.6809], ["O", 0.367, 0.8957, 0.6831], ["Y", 0.8482, 0.9757, 0.6548], ["O", 0.068, 0.541, 0.9634], ["O", 0.4754, 0.996, 0.633], ["O", 0.3062, 0.3672, 0.7738], ["O", 0.3081, 0.1439, 0.6356], ["O", 0.9113, 0.1621, 0.8537], ["Y", 0.0091, 0.9314, 0.7096], ["O", 0.6768, 0.8319, 0.9583], ["Y", 0.8413, 0.8237, 0.9276], ["O", 0.5513, 0.8924, 0.894], ["O", 0.847, 0.0224, 0.9123], ["O", 0.992, 0.5063, 0.6344], ["Y", 0.0901, 0.7268, 0.8768], ["O", 0.1367, 0.0042, 0.7871], ["Y", 0.193, 0.4718, 0.7819], ["Y", 0.2977, 0.9835, 0.819], ["O", 0.1679, 0.3498, 0.9581], ["Zr", 0.7991, 0.1787, 0.8178], ["O", 0.3053, 0.8598, 0.8588], ["O", 0.2243, 0.3001, 0.8466], ["O", 0.1587, 0.8109, 0.63], ["Y", 0.6468, 0.6127, 0.6636], ["O", 0.697, 0.0017, 0.6799], ["Zr", 0.7392, 0.2084, 0.6636], ["O", 0.2004, 0.6994, 0.9146], ["O", 0.1159, 0.7689, 0.8123], ["O", 0.9468, 0.8057, 0.7508], ["Y", 0.9574, 0.5404, 0.8196], ["Y", 0.6906, 0.6277, 0.8515], ["O", 0.3186, 0.6514, 0.6354], ["O", 0.8485, 0.1656, 0.96], ["Zr", 0.0076, 0.1903, 0.9319], ["Y", 0.3072, 0.315, 0.6608], ["O", 0.4797, 0.4767, 0.6338], ["Y", 0.7739, 0.4036, 0.8841], ["Y", 0.4924, 0.8318, 0.6572], ["O", 0.4885, 0.4302, 0.6889], ["O", 0.524, 0.0348, 0.9623], ["Y", 0.3134, 0.7666, 0.7201], ["Zr", 0.6633, 0.8626, 0.7199], ["Y", 0.9572, 0.4851, 0.7312], ["Zr", 0.5997, 0.3568, 0.7068], ["O", 0.5899, 0.4284, 0.8747], ["Zr", 0.0858, 0.3474, 0.8575], ["Zr", 0.1096, 0.7901, 0.7702], ["Y", 0.3697, 0.689, 0.8549], ["Y", 0.5077, 0.08, 0.7588], ["Y", 0.7468, 0.6051, 0.7655], ["O", 0.3509, 0.6387, 0.809], ["Y", 0.9731, 0.6599, 0.6611], ["O", 0.1094, 0.1233, 0.738], ["O", 0.1613, 0.3364, 0.6334], ["O", 0.8341, 0.6979, 0.6337], ["O", 0.8774, 0.6978, 0.9608], ["O", 0.4392, 0.2257, 0.7347], ["O", 0.6886, 0.3066, 0.6349], ["O", 0.4339, 0.9344, 0.7953], ["O", 0.853, 0.0323, 0.7307], ["O", 0.6886, 0.22, 0.7886], ["Y", 0.2167, 0.5188, 0.9228], ["O", 0.6345, 0.0539, 0.8431], ["O", 0.3712, 0.1145, 0.9079], ["O", 0.1681, 0.1776, 0.9112], ["O", 0.1992, 0.3795, 0.6932], ["O", 0.1, 0.6127, 0.6956], ["O", 0.3399, 0.1716, 0.9632], ["O", 0.5289, 0.8979, 0.7437], ["O", 0.0257, 0.346, 0.7468], ["O", 0.7899, 0.8119, 0.6912], ["O", 0.4869, 0.7253, 0.6975], ["O", 0.0378, 0.3429, 0.9032], ["Zr", 0.2862, 0.1919, 0.7624], ["O", 0.9131, 0.3119, 0.6899], ["Y", 0.6567, 0.9948, 0.934], ["Y", 0.5497, 0.8223, 0.7938], ["O", 0.8876, 0.6197, 0.8545], ["O", 0.6553, 0.8068, 0.6339], ["O", 0.02, 0.0232, 0.9578], ["O", 0.2687, 0.9187, 0.7438], ["O", 0.1092, 0.8802, 0.6785], ["Y", 0.1408, 0.4882, 0.6611], ["Y", 0.539, 0.2179, 0.9416], ["Y", 0.7379, 0.9473, 0.8676], ["O", 0.1714, 0.6393, 0.7553], ["O", 0.1824, 0.8698, 0.9625], ["O", 0.1171, 0.5545, 0.856], ["O", 0.8297, 0.1405, 0.6327], ["O", 0.4194, 0.1647, 0.849], ["O", 0.9338, 0.5855, 0.7745], ["Y", 0.9259, 0.9836, 0.7705], ["O", 0.6794, 0.5281, 0.808], ["O", 0.6847, 0.7737, 0.7589], ["Zr", 0.0405, 0.6803, 0.9413], ["O", 0.9193, 0.5697, 0.9094], ["Zr", 0.1992, 0.0358, 0.9334], ["Zr", 0.0271, 0.2337, 0.7126], ["Zr", 0.2876, 0.965, 0.6544], ["O", 0.7732, 0.528, 0.6848], ["O", 0.6691, 0.3957, 0.9651], ["O", 0.6013, 0.1909, 0.6929], ["O", 0.7692, 0.777, 0.8852]]}, "structure_after_r2scan": {"lattice_angstrom": [[9.567, 5.524, 0.0], [-9.567, 5.524, 0.0], [0.0, 0.0, 47.209]], "sites_fractional": [["Ga", 0.9937, 0.4961, 0.5955], ["Ga", 0.164, 0.8243, 0.5915], ["Ga", 0.9998, 0.9961, 0.5855], ["Ga", 0.1619, 0.3328, 0.5949], ["Ga", 0.3254, 0.6576, 0.5963], ["Ga", 0.3308, 0.1612, 0.5956], ["Ga", 0.4924, 0.4915, 0.5953], ["Ga", 0.6572, 0.8198, 0.5946], ["Ga", 0.4956, 0.9972, 0.5943], ["Ga", 0.6657, 0.3263, 0.597], ["Ga", 0.8265, 0.6629, 0.5952], ["Ga", 0.8292, 0.1626, 0.5942], ["N", 0.1623, 0.6575, 0.5799], ["N", 0.3286, 0.9966, 0.5802], ["N", 0.1663, 0.1661, 0.5808], ["N", 0.3294, 0.4956, 0.5806], ["N", 0.4942, 0.8275, 0.5816], ["N", 0.4978, 0.3257, 0.582], ["N", 0.6598, 0.6579, 0.5805], ["N", 0.8283, 0.9915, 0.5811], ["N", 0.6634, 0.1607, 0.5805], ["N", 0.8281, 0.4971, 0.5815], ["N", 0.9962, 0.827, 0.5797], ["N", 0.9944, 0.3293, 0.5809], ["Ga", 0.1665, 0.6641, 0.5393], ["Ga", 0.3336, 0.0005, 0.5393], ["Ga", 0.1698, 0.1698, 0.5388], ["Ga", 0.3336, 0.5005, 0.5399], ["Ga", 0.4983, 0.8322, 0.5402], ["Ga", 0.5008, 0.3328, 0.5405], ["Ga", 0.6655, 0.665, 0.5396], ["Ga", 0.8301, 0.9991, 0.5388], ["Ga", 0.6658, 0.1665, 0.5397], ["Ga", 0.8324, 0.499, 0.5403], ["Ga", 0.9992, 0.8299, 0.5382], ["Ga", 0.9996, 0.3338, 0.5398], ["N", 0.0, 0.5, 0.5258], ["N", 0.1667, 0.8333, 0.5258], ["N", 0.0, 0.0, 0.5258], ["N", 0.1667, 0.3333, 0.5258], ["N", 0.3333, 0.6667, 0.5258], ["N", 0.3333, 0.1667, 0.5258], ["N", 0.5, 0.5, 0.5258], ["N", 0.6667, 0.8333, 0.5258], ["N", 0.5, 0.0, 0.5258], ["N", 0.6667, 0.3333, 0.5258], ["N", 0.8333, 0.6667, 0.5258], ["N", 0.8333, 0.1667, 0.5258], ["Ga", 0.0, 0.5, 0.4843], ["Ga", 0.1667, 0.8333, 0.4843], ["Ga", 0.0, 0.0, 0.4843], ["Ga", 0.1667, 0.3333, 0.4843], ["Ga", 0.3333, 0.6667, 0.4843], ["Ga", 0.3333, 0.1667, 0.4843], ["Ga", 0.5, 0.5, 0.4843], ["Ga", 0.6667, 0.8333, 0.4843], ["Ga", 0.5, 0.0, 0.4843], ["Ga", 0.6667, 0.3333, 0.4843], ["Ga", 0.8333, 0.6667, 0.4843], ["Ga", 0.8333, 0.1667, 0.4843], ["N", 0.1667, 0.6667, 0.4707], ["N", 0.3333, 1.0, 0.4707], ["N", 0.1667, 0.1667, 0.4707], ["N", 0.3333, 0.5, 0.4707], ["N", 0.5, 0.8333, 0.4707], ["N", 0.5, 0.3333, 0.4707], ["N", 0.6667, 0.6667, 0.4707], ["N", 0.8333, 1.0, 0.4707], ["N", 0.6667, 0.1667, 0.4707], ["N", 0.8333, 0.5, 0.4707], ["N", 0.0, 0.8333, 0.4707], ["N", 1.0, 0.3333, 0.4707], ["Ga", 0.1667, 0.6667, 0.4293], ["Ga", 0.3333, 1.0, 0.4293], ["Ga", 0.1667, 0.1667, 0.4293], ["Ga", 0.3333, 0.5, 0.4293], ["Ga", 0.5, 0.8333, 0.4293], ["Ga", 0.5, 0.3333, 0.4293], ["Ga", 0.6667, 0.6667, 0.4293], ["Ga", 0.8333, 1.0, 0.4293], ["Ga", 0.6667, 0.1667, 0.4293], ["Ga", 0.8333, 0.5, 0.4293], ["Ga", 0.0, 0.8333, 0.4293], ["Ga", 1.0, 0.3333, 0.4293], ["N", 0.0, 0.5, 0.4157], ["N", 0.1667, 0.8333, 0.4157], ["N", 0.0, 0.0, 0.4157], ["N", 0.1667, 0.3333, 0.4157], ["N", 0.3333, 0.6667, 0.4157], ["N", 0.3333, 0.1667, 0.4157], ["N", 0.5, 0.5, 0.4157], ["N", 0.6667, 0.8333, 0.4157], ["N", 0.5, 0.0, 0.4157], ["N", 0.6667, 0.3333, 0.4157], ["N", 0.8333, 0.6667, 0.4157], ["N", 0.8333, 0.1667, 0.4157], ["Ga", 0.0, 0.5, 0.3743], ["Ga", 0.1667, 0.8333, 0.3743], ["Ga", 0.0, 0.0, 0.3743], ["Ga", 0.1667, 0.3333, 0.3743], ["Ga", 0.3333, 0.6667, 0.3743], ["Ga", 0.3333, 0.1667, 0.3743], ["Ga", 0.5, 0.5, 0.3743], ["Ga", 0.6667, 0.8333, 0.3743], ["Ga", 0.5, 0.0, 0.3743], ["Ga", 0.6667, 0.3333, 0.3743], ["Ga", 0.8333, 0.6667, 0.3743], ["Ga", 0.8333, 0.1667, 0.3743], ["N", 0.1667, 0.6667, 0.3607], ["N", 0.3333, 1.0, 0.3607], ["N", 0.1667, 0.1667, 0.3607], ["N", 0.3333, 0.5, 0.3607], ["N", 0.5, 0.8333, 0.3607], ["N", 0.5, 0.3333, 0.3607], ["N", 0.6667, 0.6667, 0.3607], ["N", 0.8333, 1.0, 0.3607], ["N", 0.6667, 0.1667, 0.3607], ["N", 0.8333, 0.5, 0.3607], ["N", 0.0, 0.8333, 0.3607], ["N", 1.0, 0.3333, 0.3607], ["H", 0.3333, 1.0, 0.3391], ["H", 0.1667, 0.1667, 0.3391], ["H", 0.3333, 0.5, 0.3391], ["H", 0.5, 0.8333, 0.3391], ["H", 0.6667, 0.6667, 0.3391], ["H", 0.6667, 0.1667, 0.3391], ["H", 0.8333, 0.5, 0.3391], ["H", 0.0, 0.8333, 0.3391], ["H", 1.0, 0.3333, 0.3391], ["Ga", 0.0081, 0.5037, 0.0], ["Ga", 0.1729, 0.8457, 0.0005], ["Ga", 0.0025, 0.0045, 0.9976], ["Ga", 0.166, 0.3356, 0.9963], ["Ga", 0.3368, 0.6741, 0.0068], ["Ga", 0.3331, 0.17, 0.0013], ["Ga", 0.5075, 0.5008, 0.0054], ["Ga", 0.6722, 0.8367, 0.9969], ["Ga", 0.5045, 0.0114, 0.0002], ["Ga", 0.6741, 0.3468, 0.0007], ["Ga", 0.8413, 0.671, 0.9985], ["Ga", 0.8368, 0.1716, 0.9986], ["N", 0.1719, 0.6759, 0.0146], ["N", 0.3386, 0.0066, 0.0149], ["N", 0.1663, 0.1725, 0.0129], ["N", 0.3373, 0.5037, 0.0119], ["N", 0.5067, 0.8406, 0.0126], ["N", 0.4995, 0.3341, 0.0157], ["N", 0.6721, 0.6706, 0.0126], ["N", 0.835, 0.0021, 0.0125], ["N", 0.6737, 0.1768, 0.0136], ["N", 0.8445, 0.5088, 0.014], ["N", 0.0035, 0.8409, 0.0136], ["N", 0.0049, 0.3368, 0.0133], ["Ga", 0.165, 0.6679, 0.0558], ["Ga", 0.3339, 0.0005, 0.0554], ["Ga", 0.1654, 0.1667, 0.0541], ["Ga", 0.3319, 0.4978, 0.0555], ["Ga", 0.5035, 0.8368, 0.0551], ["Ga", 0.4997, 0.3316, 0.0563], ["Ga", 0.6697, 0.6692, 0.0548], ["Ga", 0.8346, 0.0009, 0.0538], ["Ga", 0.6687, 0.1686, 0.0546], ["Ga", 0.8351, 0.5015, 0.0548], ["Ga", 0.0003, 0.8351, 0.0544], ["Ga", 0.0001, 0.3331, 0.0543], ["N", 0.0, 0.5, 0.0686], ["N", 0.1667, 0.8333, 0.0686], ["N", 0.0, 0.0, 0.0686], ["N", 0.1667, 0.3333, 0.0686], ["N", 0.3333, 0.6667, 0.0686], ["N", 0.3333, 0.1667, 0.0686], ["N", 0.5, 0.5, 0.0686], ["N", 0.6667, 0.8333, 0.0686], ["N", 0.5, 0.0, 0.0686], ["N", 0.6667, 0.3333, 0.0686], ["N", 0.8333, 0.6667, 0.0686], ["N", 0.8333, 0.1667, 0.0686], ["Ga", 0.0, 0.5, 0.11], ["Ga", 0.1667, 0.8333, 0.11], ["Ga", 0.0, 0.0, 0.11], ["Ga", 0.1667, 0.3333, 0.11], ["Ga", 0.3333, 0.6667, 0.11], ["Ga", 0.3333, 0.1667, 0.11], ["Ga", 0.5, 0.5, 0.11], ["Ga", 0.6667, 0.8333, 0.11], ["Ga", 0.5, 0.0, 0.11], ["Ga", 0.6667, 0.3333, 0.11], ["Ga", 0.8333, 0.6667, 0.11], ["Ga", 0.8333, 0.1667, 0.11], ["N", 0.1667, 0.6667, 0.1236], ["N", 0.3333, 1.0, 0.1236], ["N", 0.1667, 0.1667, 0.1236], ["N", 0.3333, 0.5, 0.1236], ["N", 0.5, 0.8333, 0.1236], ["N", 0.5, 0.3333, 0.1236], ["N", 0.6667, 0.6667, 0.1236], ["N", 0.8333, 1.0, 0.1236], ["N", 0.6667, 0.1667, 0.1236], ["N", 0.8333, 0.5, 0.1236], ["N", 0.0, 0.8333, 0.1236], ["N", 1.0, 0.3333, 0.1236], ["Ga", 0.1667, 0.6667, 0.165], ["Ga", 0.3333, 1.0, 0.165], ["Ga", 0.1667, 0.1667, 0.165], ["Ga", 0.3333, 0.5, 0.165], ["Ga", 0.5, 0.8333, 0.165], ["Ga", 0.5, 0.3333, 0.165], ["Ga", 0.6667, 0.6667, 0.165], ["Ga", 0.8333, 1.0, 0.165], ["Ga", 0.6667, 0.1667, 0.165], ["Ga", 0.8333, 0.5, 0.165], ["Ga", 0.0, 0.8333, 0.165], ["Ga", 1.0, 0.3333, 0.165], ["N", 0.0, 0.5, 0.1786], ["N", 0.1667, 0.8333, 0.1786], ["N", 0.0, 0.0, 0.1786], ["N", 0.1667, 0.3333, 0.1786], ["N", 0.3333, 0.6667, 0.1786], ["N", 0.3333, 0.1667, 0.1786], ["N", 0.5, 0.5, 0.1786], ["N", 0.6667, 0.8333, 0.1786], ["N", 0.5, 0.0, 0.1786], ["N", 0.6667, 0.3333, 0.1786], ["N", 0.8333, 0.6667, 0.1786], ["N", 0.8333, 0.1667, 0.1786], ["Ga", 0.0, 0.5, 0.2201], ["Ga", 0.1667, 0.8333, 0.2201], ["Ga", 0.0, 0.0, 0.2201], ["Ga", 0.1667, 0.3333, 0.2201], ["Ga", 0.3333, 0.6667, 0.2201], ["Ga", 0.3333, 0.1667, 0.2201], ["Ga", 0.5, 0.5, 0.2201], ["Ga", 0.6667, 0.8333, 0.2201], ["Ga", 0.5, 0.0, 0.2201], ["Ga", 0.6667, 0.3333, 0.2201], ["Ga", 0.8333, 0.6667, 0.2201], ["Ga", 0.8333, 0.1667, 0.2201], ["N", 0.1667, 0.6667, 0.2336], ["N", 0.3333, 1.0, 0.2336], ["N", 0.1667, 0.1667, 0.2336], ["N", 0.3333, 0.5, 0.2336], ["N", 0.5, 0.8333, 0.2336], ["N", 0.5, 0.3333, 0.2336], ["N", 0.6667, 0.6667, 0.2336], ["N", 0.8333, 1.0, 0.2336], ["N", 0.6667, 0.1667, 0.2336], ["N", 0.8333, 0.5, 0.2336], ["N", 0.0, 0.8333, 0.2336], ["N", 1.0, 0.3333, 0.2336], ["H", 0.3333, 1.0, 0.2552], ["H", 0.1667, 0.1667, 0.2552], ["H", 0.3333, 0.5, 0.2552], ["H", 0.5, 0.8333, 0.2552], ["H", 0.6667, 0.6667, 0.2552], ["H", 0.6667, 0.1667, 0.2552], ["H", 0.8333, 0.5, 0.2552], ["H", 0.0, 0.8333, 0.2552], ["H", 1.0, 0.3333, 0.2552], ["O", 0.7243, 0.4335, 0.7394], ["O", 0.0071, 0.3572, 0.8134], ["Y", 0.3412, 0.2764, 0.8773], ["O", 0.6535, 0.1929, 0.9075], ["O", 0.7736, 0.3383, 0.8405], ["Y", 0.4788, 0.0354, 0.8772], ["O", 0.3087, 0.5015, 0.8834], ["Y", 0.5769, 0.3, 0.8186], ["O", 0.048, 0.8521, 0.9128], ["O", 0.7808, 0.0009, 0.7998], ["O", 0.4082, 0.1639, 0.7905], ["O", 0.586, 0.7576, 0.839], ["O", 0.0276, 0.094, 0.6807], ["O", 0.3606, 0.8893, 0.6829], ["Y", 0.8418, 0.9717, 0.6553], ["O", 0.0598, 0.5366, 0.9629], ["O", 0.4708, 0.991, 0.6328], ["O", 0.2946, 0.3587, 0.7727], ["O", 0.3037, 0.1393, 0.6351], ["O", 0.9007, 0.1586, 0.8546], ["Y", 0.0021, 0.925, 0.7095], ["O", 0.6679, 0.8288, 0.9583], ["Y", 0.8321, 0.8196, 0.9276], ["O", 0.546, 0.8918, 0.8951], ["O", 0.8413, 0.0193, 0.9123], ["O", 0.9907, 0.5029, 0.6342], ["Y", 0.0804, 0.7222, 0.8762], ["O", 0.1284, 0.9959, 0.7866], ["Y", 0.1829, 0.4644, 0.7812], ["Y", 0.2885, 0.9764, 0.8188], ["O", 0.1659, 0.3493, 0.9576], ["Zr", 0.7906, 0.1737, 0.8182], ["O", 0.2965, 0.8529, 0.8585], ["O", 0.2063, 0.28, 0.8461], ["O", 0.1551, 0.8082, 0.6298], ["Y", 0.645, 0.6082, 0.6637], ["O", 0.6905, 0.9988, 0.6797], ["Zr", 0.7359, 0.2063, 0.6633], ["O", 0.1906, 0.6929, 0.9141], ["O", 0.1068, 0.761, 0.8123], ["O", 0.9385, 0.7996, 0.7505], ["Y", 0.9466, 0.5342, 0.8193], ["Y", 0.6804, 0.6218, 0.8514], ["O", 0.3153, 0.6482, 0.6352], ["O", 0.845, 0.1655, 0.96], ["Zr", 0.0023, 0.1869, 0.9318], ["Y", 0.3048, 0.3109, 0.6607], ["O", 0.4783, 0.4732, 0.6335], ["Y", 0.7671, 0.3987, 0.8837], ["Y", 0.4877, 0.8275, 0.6575], ["O", 0.4859, 0.4272, 0.6887], ["O", 0.5194, 0.0371, 0.9622], ["Y", 0.3078, 0.7631, 0.7203], ["Zr", 0.6569, 0.8591, 0.72], ["Y", 0.9516, 0.481, 0.7308], ["Zr", 0.5937, 0.3515, 0.707], ["O", 0.5786, 0.4176, 0.8728], ["Zr", 0.0784, 0.3417, 0.8574], ["Zr", 0.1014, 0.7843, 0.7701], ["Y", 0.3563, 0.6818, 0.8532], ["Y", 0.5018, 0.0763, 0.7595], ["Y", 0.7401, 0.5995, 0.7655], ["O", 0.3412, 0.6308, 0.8082], ["Y", 0.9702, 0.6552, 0.6612], ["O", 0.1032, 0.1161, 0.7375], ["O", 0.1603, 0.3338, 0.6332], ["O", 0.8313, 0.693, 0.6334], ["O", 0.8707, 0.6945, 0.9606], ["O", 0.4336, 0.2194, 0.7348], ["O", 0.6858, 0.3045, 0.6344], ["O", 0.4247, 0.9269, 0.7952], ["O", 0.8489, 0.0263, 0.7302], ["O", 0.6802, 0.2154, 0.7892], ["Y", 0.2093, 0.514, 0.9219], ["O", 0.6239, 0.0478, 0.8434], ["O", 0.3626, 0.1085, 0.908], ["O", 0.1601, 0.1716, 0.9111], ["O", 0.1959, 0.3734, 0.6931], ["O", 0.0965, 0.6083, 0.6953], ["O", 0.3332, 0.1697, 0.963], ["O", 0.5245, 0.8973, 0.7436], ["O", 0.0179, 0.3403, 0.7463], ["O", 0.7828, 0.8075, 0.6909], ["O", 0.4808, 0.722, 0.6977], ["O", 0.0287, 0.3369, 0.9033], ["Zr", 0.2785, 0.184, 0.7623], ["O", 0.9113, 0.3077, 0.6892], ["Y", 0.6529, 0.9965, 0.934], ["Y", 0.543, 0.817, 0.7936], ["O", 0.8768, 0.6149, 0.8544], ["O", 0.6515, 0.804, 0.6337], ["O", 0.014, 0.0198, 0.9579], ["O", 0.2601, 0.9131, 0.7438], ["O", 0.1033, 0.8763, 0.6782], ["Y", 0.1379, 0.4836, 0.6616], ["Y", 0.5316, 0.2182, 0.941], ["Y", 0.7276, 0.9424, 0.8678], ["O", 0.1632, 0.633, 0.7547], ["O", 0.177, 0.8654, 0.9621], ["O", 0.1044, 0.5485, 0.8559], ["O", 0.8252, 0.1363, 0.6324], ["O", 0.4072, 0.1551, 0.8491], ["O", 0.9269, 0.5798, 0.7742], ["Y", 0.9192, 0.9784, 0.7706], ["O", 0.6733, 0.5232, 0.8081], ["O", 0.6771, 0.7687, 0.7587], ["Zr", 0.0329, 0.6761, 0.9407], ["O", 0.91, 0.5657, 0.9092], ["Zr", 0.1915, 0.0304, 0.9335], ["Zr", 0.0233, 0.2285, 0.7125], ["Zr", 0.2826, 0.9608, 0.6547], ["O", 0.7699, 0.5213, 0.6844], ["O", 0.6536, 0.3957, 0.9656], ["O", 0.5934, 0.1877, 0.6914], ["O", 0.7564, 0.7696, 0.8856]]}, "definitions": "The barrier for holes is the channel's valence edge less the insulator's, and that for electrons is the insulator's conduction edge less the channel's. By our own rule, the glass's valence edge passes over one filled level for every 20 anions, which in oxides usually puts it 0.2 to 0.7 eV under the highest, and with nitrogen can put it further. Its conduction edge passes over up to as many empty levels that are spread over fewer than ten atoms.", "run_times": ["r²SCAN and HSE06 on the channel's crystal (4 atoms): 11 s on 16 vCPUs (Intel Xeon).", "melt, quench and vibrations of the glass with PET-MAD, 6 runs (98 atoms): 1,967 to 2,085 s each on 4 vCPUs (AMD EPYC).", "r²SCAN relaxation of the glass in the DFT code, 6 runs (98 atoms): 103 to 769 s each on 16 vCPUs (AMD EPYC, Intel Xeon).", "levels of the glass in the DFT code, once with HSE06 and twice with dielectric-dependent PBE0, 6 runs (98 atoms): 238 to 758 s each on 16 vCPUs (AMD EPYC, Intel Xeon).", "melt and quench of the insulator on the channel with PET-MAD, 10 runs (283 atoms): 1,321 to 1,735 s each on 16 vCPUs (AMD EPYC).", "r²SCAN relaxation of the stack in the DFT code, 10 runs (373 atoms): 359 to 1,157 s each on 16 vCPUs (AMD EPYC, Intel Xeon)."]}